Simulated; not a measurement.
{"formula": "CaAgCoF6", "space_group": "Cc", "property": "effective masses", "method": {"name": "r²SCAN+U without spin–orbit coupling or phonons, as the bare bands' conductivity masses, averaged over each edge's carriers at 300 K", "program": "The DFT code and BoltzTraP2 26.3.1"}, "notes": ["A carrier's mass is the harmonic mean over directions.", "The distance to the next band is the least at one k-point, among the states within 0.1 eV of the edge.", "The moments are held in their order, which a real crystal may have lost at 300 K. Another order, even of nearly the same energy, can halve or double a heavy mass.", "Values are capped at 50 mₑ. A heavier mass is only rough, and the interpolation's noise can make it far too light.", "These masses can depend strongly on the U, and with the same U two codes differed by a quarter in one of our tests. Real carriers in such a crystal may hop as small polarons, which are left out.", "Coordinates of k are in the reciprocal axes of the conventional cell.", "The remaining notes are on the crystal's structure and ground state.", "The crystal's structure is within 0.1 Å of space group P-31c.", "In our tests on five chlorides and bromides, the gap in r²SCAN with a U was up to 1.5 eV too narrow. We have tested no fluoride, whose gap may be several eV too narrow.", "r²SCAN+U can choose the wrong magnetic order, or give one to a crystal that really has none.", "With a U, an order of the d orbitals can distort a crystal far more than it really does."], "caution": "Some of these results are doubtful; see the notes after them.", "values": {"electron_mass_mₑ": 25, "electron_masses_by_direction_mₑ": {"along b": 11, "along a": 33, "along c": "over 50"}, "electron_density_of_states_mass_mₑ": 20, "effective_density_of_conduction_states_at_300_K_per_cm3": 2.3e+21, "conduction_bottom_at": "zone-boundary point k = (0, 1, 0.5)", "distance_to_the_next_conduction_band_of_its_spin_eV": 0.2, "hole_mass_mₑ": 6.8, "hole_masses_by_direction_mₑ": {"at 19° from [10−1]": 5.5, "along b": 7.3, "at 7° from [101]": 8.2}, "hole_density_of_states_mass_mₑ": 7.8, "effective_density_of_valence_states_at_300_K_per_cm3": 5.5e+20, "valence_top_at": "near k = (0.33, 1, −0.28)", "distance_to_the_next_valence_band_of_its_spin_eV": 0.01}, "structure": {"cell": {"a": 5.689, "b": 9.86, "c": 9.174, "beta": 90.19}, "sites": [["Ag", "4a", 0, 0.0006, 0], ["Ca", "4a", 0.0036, 0.3358, 0.7499], ["Co", "4a", 0.0014, 0.3318, 0.2495], ["F", "4a", 0.1364, 0.4783, 0.1337], ["F", "4a", 0.1504, 0.1914, 0.1375], ["F", "4a", 0.2174, 0.1724, 0.6364], ["F", "4a", 0.2861, 0.327, 0.3617], ["F", "4a", 0.3503, 0.3092, 0.8657], ["F", "4a", 0.3631, 0.0244, 0.8618]], "relaxed_in": "r²SCAN+U (U = 2.3 eV on Co)", "starting_structure": "a calculated one from the Alexandria database"}, "ground_state": {"method": "r²SCAN+U", "program": "dft", "energy_above_hull_meV_per_atom": 69, "magnetic_order": "antiferromagnetic"}, "notes_on_the_results": {"notes": ["Electrons, whose edge lies at the zone-boundary point k = (0, 1, 0.5): 11.4 mₑ along b, 33.4 along a and 700 along c, with a harmonic mean of 25.2. Their density-of-states mass, with all bands and valleys, is 20.4 mₑ. At the edge's own wavevector, the next band of its spin lies 0.29 eV higher. Among the states within 0.1 eV of the edge, that vertical distance falls to about 0.20 eV.", "HSE06 puts the conduction bottom near k = (0.33, 1, −0.28), so the electrons' masses may differ from these.", "The gap of these bands, 0.78 eV, is well under HSE06's, 2.17, but HSE06 can overstate the gaps of such compounds, so either may be the nearer.", "The remaining notes are on the crystal's structure and ground state.", "The crystal's relaxation began in space group P-31c with 18 atoms in the primitive cell, and didn't keep that symmetry."], "on_the_method": {"known_error": "We have no test on magnets or on bands as narrow as its electrons' and holes', whose masses depend strongly on the functional and the U, and whose real carriers often hop as small polarons."}}, "run_times": {"this_property": ["r²SCAN+U single point with band energies, 6 runs (18 atoms, 160 k-points, spin-polarised): from 29 s (bands at 2 k-points) to 5.0 min (bands at 288 k-points) on 16 vCPUs, summing to 16 min.", "BoltzTraP2, band interpolation and Boltzmann transport (18 atoms, 12 bands, 400 irreducible k-points): 13 s on 4 vCPUs (Intel Xeon).", "Together these used 4.2 vCPU-hours."]}}